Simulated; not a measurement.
{"formula": "C4H9Br2NO2Pb2", "space_group": "P-1", "property": "orbital make-up of the electronic states", "method": {"name": "r²SCAN+rVV10, with Löwdin's projections of the states", "program": "our DFT code", "known_error": "In our tests on 61 crystals, our DFT code and VASP agreed within 0.05 eV on a centre and 1 point on a share nine times in ten, but another choice of orbitals often changes a share by 10 to 60% of itself, and typically moves a centre by 0.1 eV, or by 0.3 for an early metal's d and 0.7 for a metal's p."}, "notes": ["Our DFT code projects the states on free atoms' orbitals, made orthogonal by Löwdin's method, and our own script averages over energy, so counts and shares are approximate.", "A shell's centre is the mean energy of the middle 80% of its filled states, over all its element's atoms, and its marks are the means around their 10% and 90% points. Its count includes its share of the bonds, so a formally empty shell has one too.", "What a shell has below the lowest energy that is counted, as in the 2s bands of N, O and F, is left out, so its count can be short.", "Energies are from the valence-band top, and states are counted down to −12 eV, or −17 for Pb 6s. A shell may have gaps between its marks, so its centre is a mean and needn't be a level. Weight in a distant band can pull a mark far out, and the centre too.", "The shares of the highest filled and the lowest empty state are means over any states that are degenerate with them. Those within 0.3 eV can differ, since a flatter band nearby can outweigh that state.", "The rest of the states lies in shells that aren't named, such as most elements' outer s, or in no orbital, as between the atoms.", "These states are calculated without spin–orbit coupling, which would split Br 4p and Pb 6p.", "The remaining notes are on the crystal's structure and ground state.", "The gap in r²SCAN+rVV10 is typically 20 to 30% too narrow, by our tests.", "With spin–orbit coupling a gap in r²SCAN+rVV10 is usually too narrow, so it needn't be nearer the real one than the gap without."], "caution": "The crystal's structure or ground state is in some doubt; see the notes after the results.", "values": {"filled_shells": {"N 2p": {"electrons_per_atom": 3.7, "centre_eV": -5.14, "lower_mark_eV": -9.1, "upper_mark_eV": -1.1}, "H 1s": {"electrons_per_atom": 0.7, "centre_eV": -5.44, "lower_mark_eV": -9.8, "upper_mark_eV": -1.6}, "Pb 6s": {"electrons_per_atom": 1.9, "centre_eV": -5.99, "lower_mark_eV": -8.2, "upper_mark_eV": -1.0}, "Pb 6p": {"electrons_per_atom": 1.1, "centre_eV": -2.52, "lower_mark_eV": -5.7, "upper_mark_eV": -0.8}, "C 2p": {"electrons_per_atom": 2.8, "centre_eV": -5.47, "lower_mark_eV": -8.5, "upper_mark_eV": -2.4}, "O 2p": {"electrons_per_atom": 4.7, "centre_eV": -3.27, "lower_mark_eV": -7.6, "upper_mark_eV": -0.8}, "Br 4p": {"electrons_per_atom": 5.5, "centre_eV": -1.47, "lower_mark_eV": -2.8, "upper_mark_eV": -0.6}}, "shares_within_0.3_eV_of_the_valence_band_top_percent": {"Br 4p": 38, "O 2p": 22, "Pb 6s": 15, "Pb 6p": 7, "N 2p": 7, "C 2p": 6, "H 1s": 4, "the rest": 2}, "shares_within_0.3_eV_of_the_conduction_band_bottom_percent": {"Pb 6p": 74, "Br 4p": 5, "O 2p": 4, "C 2p": 2, "H 1s": 1, "Pb 6s": 1, "N 2p": 1, "the rest": 12}, "shares_of_the_highest_filled_state_percent": {"Br 4p": 39, "O 2p": 20, "Pb 6s": 17, "Pb 6p": 7, "N 2p": 6, "C 2p": 5, "H 1s": 4, "the rest": 2}, "shares_of_the_lowest_empty_state_percent": {"Pb 6p": 74, "O 2p": 5, "Br 4p": 4, "C 2p": 2, "H 1s": 2, "Pb 6s": 1, "the rest": 13}}, "structure": {"cell": {"a": 9.224, "b": 9.307, "c": 12.993, "alpha": 87.01, "beta": 69.67, "gamma": 81.32}, "sites": [["N", "2i", 0.2133, 0.1693, 0.3948], ["N", "2i", 0.2674, 0.7185, 0.0444], ["H", "2i", 0.0074, 0.6108, 0.0222], ["H", "2i", 0.0365, 0.1092, 0.3496], ["H", "2i", 0.0498, 0.6627, 0.7186], ["H", "2i", 0.0579, 0.444, 0.8393], ["H", "2i", 0.1095, 0.4169, 0.2863], ["H", "2i", 0.0954, 0.7423, 0.8991], ["H", "2i", 0.1706, 0.6133, 0.1905], ["H", "2i", 0.1948, 0.1617, 0.2374], ["H", "2i", 0.2161, 0.0659, 0.4242], ["H", "2i", 0.2302, 0.4974, 0.074], ["H", "2i", 0.2534, 0.7923, 0.7878], ["H", "2i", 0.3407, 0.5939, 0.8979], ["H", "2i", 0.3444, 0.3988, 0.2567], ["H", "2i", 0.3632, 0.7167, 0.0668], ["H", "2i", 0.4317, 0.1407, 0.266], ["H", "2i", 0.4287, 0.7523, 0.8919], ["H", "2i", 0.4368, 0.1566, 0.4004], ["H", "2i", 0.5043, 0.3773, 0.303], ["Pb", "2i", 0.0939, 0.3299, 0.5565], ["Pb", "2i", 0.1001, 0.9551, 0.1089], ["Pb", "2i", 0.3153, 0.1249, 0.8059], ["Pb", "2i", 0.3203, 0.6517, 0.4885], ["C", "2i", 0.0091, 0.633, 0.1038], ["C", "2i", 0.0302, 0.3385, 0.3274], ["C", "2i", 0.12, 0.1869, 0.3226], ["C", "2i", 0.1746, 0.6065, 0.1058], ["C", "2i", 0.2015, 0.7939, 0.8778], ["C", "2i", 0.3184, 0.7078, 0.9242], ["C", "2i", 0.3747, 0.1988, 0.3446], ["C", "2i", 0.3821, 0.3604, 0.3262], ["O", "2i", 0.0543, 0.616, 0.5628], ["O", "2i", 0.0589, 0.2224, 0.8649], ["O", "2i", 0.1607, 0.9399, 0.9164], ["O", "2i", 0.2885, 0.4386, 0.4221], ["Br", "2i", 0.2369, 0.992, 0.6213], ["Br", "2i", 0.2615, 0.8121, 0.3085], ["Br", "2i", 0.3398, 0.2155, 0.009], ["Br", "2i", 0.3368, 0.4176, 0.6786]], "relaxed_in": "r²SCAN+rVV10", "starting_structure": "a measured one from the Crystallography Open Database"}, "ground_state": {"method": "r²SCAN+rVV10", "program": "our DFT code", "energy_above_hull_meV_per_atom": 130, "magnetic_order": "none"}, "notes_on_the_results": {"notes": ["The remaining notes are on the crystal's structure and ground state.", "The ground state's band edges weren't searched for again with spin–orbit coupling, so its gap with that may be too wide."]}, "run_times": {"this_property": ["Our DFT code, r²SCAN+rVV10 single point with density of states (80 atoms, 3×3×3 k-mesh, 210-point k-mesh for the density of states): 8.0 min on 16 vCPUs (AMD EPYC)."]}}